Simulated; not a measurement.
{"formula": "CaMg2CrN4", "space_group": "Pmn2_1", "property": "Raman spectrum", "method": {"name": "harmonic modes at Γ, from force constants, Born charges and Raman tensors by perturbation theory in r²SCAN, with Placzek's formula for a powder's areas at 532 nm and 300 K, off resonance", "program": "The DFT code, with our own scripts for the modes, their symmetries and their areas", "known_error": "In our tests on 40 insulators, half of 110 measured Raman lines were met within 1.4%, and nine in ten within 7%; the line of largest area was the one that is measured strongest in 8 of 10 crystals (whose spectra we took from memory), and no efficiency was set against a measured one."}, "notes": ["Strongest means of largest area. Widths aren't calculated, and a narrow line may stand taller.", "Only a few kinds of bond are examined in naming a mode's motion, so it may also stretch others.", "The remaining notes are on the crystal's structure and ground state.", "The gap in r²SCAN is typically 20 to 30% too narrow, by our tests."], "caution": "Some of these results are doubtful; see the notes after them.", "values": {"lines_allowed_by_symmetry": 45, "strongest_line_cm-1": 884, "strongest_line_percent_of_area": 41, "strongest_line_efficiency_1e-9_per_cm_per_sr": 720, "total_efficiency_1e-9_per_cm_per_sr": 1800, "lines": [{"frequency_cm-1": 129, "symmetry": "A2", "area_percent_of_strongest": 2, "kinetic_energy_and_motion": "Ca 52%, N 31%"}, {"frequency_cm-1": 154, "symmetry": "A1", "area_percent_of_strongest": 2, "kinetic_energy_and_motion": "Ca 61%, N 21%, Mg 18%"}, {"frequency_cm-1": 161, "symmetry": "A2", "area_percent_of_strongest": 5, "kinetic_energy_and_motion": "Mg 63%, N 36%"}, {"frequency_cm-1": 171, "symmetry": "B2", "area_percent_of_strongest": "<1", "kinetic_energy_and_motion": "Ca 89%"}, {"frequency_cm-1": 204, "symmetry": "A1", "area_percent_of_strongest": 8, "kinetic_energy_and_motion": "Ca 43%, Cr 29%, N 22%"}, {"frequency_cm-1": 209, "symmetry": "B2", "area_percent_of_strongest": 1, "kinetic_energy_and_motion": "Cr 45%, N 32%; shifts CrN₄ groups"}, {"frequency_cm-1": 209, "symmetry": "B1", "area_percent_of_strongest": 1, "kinetic_energy_and_motion": "Ca 38%, Mg 31%, N 29%"}, {"frequency_cm-1": 226, "symmetry": "A1", "area_percent_of_strongest": 3, "kinetic_energy_and_motion": "Ca 37%, Cr 29%, N 21%"}, {"frequency_cm-1": 246, "symmetry": "B2", "area_percent_of_strongest": "<1", "kinetic_energy_and_motion": "N 46%, Ca 34%"}, {"frequency_cm-1": 247, "symmetry": "A2", "area_percent_of_strongest": "<1", "kinetic_energy_and_motion": "Mg 83%"}, {"frequency_cm-1": 267, "symmetry": "B1", "area_percent_of_strongest": "<1", "kinetic_energy_and_motion": "Mg 73%"}, {"frequency_cm-1": 285, "symmetry": "B2", "area_percent_of_strongest": "<1", "kinetic_energy_and_motion": "Mg 31%, N 31%, Ca 25%"}, {"frequency_cm-1": 286, "symmetry": "A2", "area_percent_of_strongest": 10, "kinetic_energy_and_motion": "Cr 38%, N 25%, Mg 22%; shifts CrN₄ groups"}, {"frequency_cm-1": 305, "symmetry": "A1", "area_percent_of_strongest": 5, "kinetic_energy_and_motion": "Mg 57%, N 19%"}, {"frequency_cm-1": 317, "symmetry": "A2", "area_percent_of_strongest": "<1", "kinetic_energy_and_motion": "Mg 68%"}, {"frequency_cm-1": 317, "symmetry": "B1", "area_percent_of_strongest": "<1", "kinetic_energy_and_motion": "Mg 88%"}, {"frequency_cm-1": 324, "symmetry": "B1", "area_percent_of_strongest": "<1", "kinetic_energy_and_motion": "Cr 28%, N 27%, Mg 23%"}, {"frequency_cm-1": 339, "symmetry": "A1", "area_percent_of_strongest": 3, "kinetic_energy_and_motion": "Mg 47%, N 23%, Ca 20%"}, {"frequency_cm-1": 355, "symmetry": "A1", "area_percent_of_strongest": 5, "kinetic_energy_and_motion": "Mg 62%, N 29%"}, {"frequency_cm-1": 365, "symmetry": "B2", "area_percent_of_strongest": 2, "kinetic_energy_and_motion": "Mg 72%, N 16%; stretches Mg–N"}, {"frequency_cm-1": 384, "symmetry": "B2", "area_percent_of_strongest": "<1", "kinetic_energy_and_motion": "Mg 80%"}, {"frequency_cm-1": 385, "symmetry": "A2", "area_percent_of_strongest": 3, "kinetic_energy_and_motion": "N 73%, Ca 20%; turns CrN₄ groups"}, {"frequency_cm-1": 390, "symmetry": "B2", "area_percent_of_strongest": "<1", "kinetic_energy_and_motion": "Mg 48%, N 35%; stretches Mg–N"}, {"frequency_cm-1": 396, "symmetry": "A1", "area_percent_of_strongest": 1, "kinetic_energy_and_motion": "Mg 48%, N 40%; stretches Mg–N"}, {"frequency_cm-1": 418, "symmetry": "B1", "area_percent_of_strongest": "<1", "kinetic_energy_and_motion": "N 61%, Mg 29%; turns CrN₄ groups"}, {"frequency_cm-1": 454, "symmetry": "B1", "area_percent_of_strongest": "<1", "kinetic_energy_and_motion": "N 96%; turns CrN₄ groups"}, {"frequency_cm-1": 459, "symmetry": "A2", "area_percent_of_strongest": "<1", "kinetic_energy_and_motion": "N 63%, Mg 34%; turns CrN₄ groups"}, {"frequency_cm-1": 465, "symmetry": "A1", "area_percent_of_strongest": 8, "kinetic_energy_and_motion": "N 84%; bends CrN₄ groups"}, {"frequency_cm-1": 475, "symmetry": "B2", "area_percent_of_strongest": 19, "kinetic_energy_and_motion": "N 85%; bends CrN₄ groups"}, {"frequency_cm-1": 492, "symmetry": "A1", "area_percent_of_strongest": 10, "kinetic_energy_and_motion": "N 83%; bends CrN₄ groups"}, {"frequency_cm-1": 515, "symmetry": "B2", "area_percent_of_strongest": 5, "kinetic_energy_and_motion": "N 84%; bends CrN₄ groups"}, {"frequency_cm-1": 527, "symmetry": "B1", "area_percent_of_strongest": 5, "kinetic_energy_and_motion": "N 82%, Mg 16%; bends CrN₄ groups"}, {"frequency_cm-1": 541, "symmetry": "A2", "area_percent_of_strongest": 2, "kinetic_energy_and_motion": "N 88%; bends CrN₄ groups"}, {"frequency_cm-1": 546, "symmetry": "A1", "area_percent_of_strongest": 1, "kinetic_energy_and_motion": "N 89%; bends CrN₄ groups"}, {"frequency_cm-1": 546, "symmetry": "B2", "area_percent_of_strongest": "<1", "kinetic_energy_and_motion": "N 83%; bends CrN₄ groups"}, {"frequency_cm-1": 580, "symmetry": "A2", "area_percent_of_strongest": 3, "kinetic_energy_and_motion": "N 86%; bends CrN₄ groups"}, {"frequency_cm-1": 587, "symmetry": "B1", "area_percent_of_strongest": 6, "kinetic_energy_and_motion": "N 85%; bends CrN₄ groups"}, {"frequency_cm-1": 693, "symmetry": "A1", "area_percent_of_strongest": "<1", "kinetic_energy_and_motion": "N 71%, Cr 29%; stretches Cr–N antisymmetrically"}, {"frequency_cm-1": 740, "symmetry": "A1", "area_percent_of_strongest": 8, "kinetic_energy_and_motion": "N 71%, Cr 29%; stretches Cr–N antisymmetrically"}, {"frequency_cm-1": 742, "symmetry": "B2", "area_percent_of_strongest": 3, "kinetic_energy_and_motion": "N 76%, Cr 24%; stretches Cr–N antisymmetrically"}, {"frequency_cm-1": 754, "symmetry": "B1", "area_percent_of_strongest": 3, "kinetic_energy_and_motion": "N 69%, Cr 31%; stretches Cr–N antisymmetrically"}, {"frequency_cm-1": 793, "symmetry": "B2", "area_percent_of_strongest": 3, "kinetic_energy_and_motion": "N 76%, Cr 24%; stretches Cr–N antisymmetrically"}, {"frequency_cm-1": 827, "symmetry": "A2", "area_percent_of_strongest": 9, "kinetic_energy_and_motion": "N 74%, Cr 26%; stretches Cr–N antisymmetrically"}, {"frequency_cm-1": 884, "symmetry": "A1", "area_percent_of_strongest": 100, "kinetic_energy_and_motion": "N 99%; stretches Cr–N symmetrically"}, {"frequency_cm-1": 891, "symmetry": "B2", "area_percent_of_strongest": 3, "kinetic_energy_and_motion": "N 95%; stretches Cr–N symmetrically"}], "optical_modes_by_where_symmetry_allows_them": {"Raman": "10A2", "Raman and infrared": "13A1 + 9B1 + 13B2"}, "mean_electronic_permittivity": 5.43}, "structure": {"cell": {"a": 7.018, "b": 5.681, "c": 5.235}, "sites": [["Ca", "2a", 0, 0.1529, 0], ["Mg", "4b", 0.2442, 0.3312, 0.4818], ["Cr", "2a", 0, 0.8096, 0.4691], ["N", "2a", 0, 0.1183, 0.5249], ["N", "2a", 0, 0.7686, 0.1426], ["N", "4b", 0.202, 0.6775, 0.5906]], "relaxed_in": "r²SCAN", "starting_structure": "a calculated one from the Alexandria database"}, "ground_state": {"method": "r²SCAN", "program": "dft", "energy_above_hull_meV_per_atom": 24, "magnetic_order": "none"}, "notes_on_the_results": {"notes": ["In the vibration at 884 cm⁻¹, with the largest move of an atom taken as 0.1 Å, the first-order changes of length include +0.05 to +0.10 Å for Cr–N (1.72 to 1.78 Å long, and changing most at 1.73), −0.06 to −0.04 Å for Mg–N (2.06 to 2.11 Å long, and changing most at 2.08) and −0.04 to 0.00 Å for Ca–N (2.31 to 2.75 Å long, and changing most at 2.35).", "For the three strongest lines, the sites with at least 15% of the kinetic energy are: N3 (61%) and N2 (26%) in the A1 line at 884 cm⁻¹; N2 (55%) and N1 (21%) in the B2 line at 475 cm⁻¹; N3 (72%) in the A1 line at 492 cm⁻¹. An element's sites are numbered in the structure's order.", "With a least direct gap of only 2.16 eV in r²SCAN, the Raman strengths are rough, and in our test a gap of 1.2 eV gave ZnO the wrong strongest line. They grow fast as a gap narrows, so any error in the gap shows in them, and a laser of 2.33 eV that is near the real gap, or above it, gives other strengths, by resonance.", "Polar modes are given at their transverse frequencies, with only the Raman area that is scattered within about 15 cm⁻¹ of those. Their longitudinal and oblique waves scatter at other frequencies, up to 907 cm⁻¹, and are left out of the lines, the total and the shares.", "A separate calculation of its harmonic spectrum, by frozen waves, found no imaginary mode at its own wavevectors."]}, "run_times": {"this_property": ["r²SCAN DFPT Γ-point phonons, permittivity and Born charges with their ground state (16 atoms, 72 k-points, further k-points of its own for the field's response): 62 s on 16 vCPUs (Intel Xeon).", "r²SCAN DFPT Raman tensors and χ⁽²⁾ with their ground state (16 atoms, 80 k-points, further k-points of its own for the field's response): 67 s on 16 vCPUs (Intel Xeon).", "Together these used 34 vCPU-minutes."]}}